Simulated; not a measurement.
{"formula": "Ba2CaPuO6", "space_group": "C2/m", "property": "effective masses", "method": {"name": "r²SCAN without spin–orbit coupling or phonons, as the bare bands' conductivity masses, averaged over each edge's carriers at 300 K", "program": "The DFT code and BoltzTraP2 26.3.1"}, "notes": ["A carrier's mass is the harmonic mean over directions.", "The distance to the next band is the least at one k-point, among the states within 0.1 eV of the edge.", "The moments are held in their order, which a real crystal may have lost at 300 K. Another order, even of nearly the same energy, can halve or double a heavy mass.", "Values are capped at 50 mₑ. A heavier mass is only rough, and the interpolation's noise can make it far too light.", "In reality an actinide's 5f bands are much changed by spin–orbit coupling and by correlation, which are left out, so the figures for any edge that is made of them are only a rough guide.", "The remaining notes are on the crystal's structure and ground state.", "A partly filled 5f shell has several states in r²SCAN, and a calculation can end in one that is up to 0.1 eV per atom above the lowest, with another gap and another ranking of the magnetic orders. An order of the 5f electrons can distort a crystal far more here than it really does: in our tests it strained a cubic one by 3.5%.", "r²SCAN puts the filled 5f levels of plutonium too high and the empty ones too low, so the real gap may be much wider than r²SCAN's, as it was by 1.5 to 2 eV in our tests of three dioxides.", "r²SCAN can choose the wrong magnetic order, or give one to a crystal that really has none."], "caution": "Some of these results are doubtful; see the notes after them.", "structure": {"cell": {"a": 10.582, "b": 6.065, "c": 6.167, "beta": 125.63}, "sites": [["Ba", "4i", 0.2508, 0, 0.7454], ["Ca", "2a", 0, 0, 0], ["Pu", "2d", 0, 0.5, 0.5], ["O", "4i", 0.2653, 0, 0.1966], ["O", "8j", 0.0388, 0.263, 0.3045]], "relaxed_in": "r²SCAN", "starting_structure": "a calculated one from the Alexandria database"}, "values": {"electron_mass_mₑ": 27, "electron_masses_by_direction_mₑ": {"along b": 13, "at 19° from the normal to the ab plane": 29, "at 19° from a": "over 50"}, "electron_density_of_states_mass_mₑ": 18, "effective_density_of_conduction_states_at_300_K_per_cm3": 2e+21, "distance_to_the_next_conduction_band_of_its_spin_eV": 0.0, "hole_mass_mₑ": 5.7, "hole_masses_by_direction_mₑ": {"at 19° from the normal to the ab plane": 2.9, "along b": 5.6, "at 19° from a": "over 50"}, "hole_density_of_states_mass_mₑ": 5.9, "effective_density_of_valence_states_at_300_K_per_cm3": 3.6e+20, "distance_to_the_next_valence_band_of_its_spin_eV": 0.89}, "ground_state": {"method": "r²SCAN", "program": "dft", "energy_above_hull_meV_per_atom": 0, "magnetic_order": "antiferromagnetic", "kind_of_order_is_decided_in_this_method": false}, "notes_on_the_results": {"notes": ["Electrons: 12.9 mₑ along b, 29.4 at 19° from the normal to the ab plane and 1400 at 19° from a, with a harmonic mean of 26.7. Their density-of-states mass, with all bands and valleys, is 18.3 mₑ. At the edge's own wavevector, the next band of its spin lies 0.14 eV higher. Among the states within 0.1 eV of the edge, that vertical distance falls to zero.", "Holes: 2.90 mₑ at 19° from the normal to the ab plane, 5.60 along b and 4800 at 19° from a, with a harmonic mean of 5.74. Their density-of-states mass, with all bands and valleys, is 5.88 mₑ. At the edge's own wavevector, the next band of its spin lies 1.02 eV lower. Among the states within 0.1 eV of the edge, that vertical distance falls to about 0.89 eV.", "The gap of these bands, 0.85 eV, is well under HSE06's, 2.67, so their edges may be other states than the real ones, or have other shapes.", "The magnetic cell is twice as large as the crystal's primitive cell. That folds the bands, so the next band can be the same one, brought from another wavevector.", "The remaining notes are on the crystal's structure and ground state.", "The crystal's relaxation began in space group I4/m with 10 atoms in the primitive cell, and didn't keep that symmetry.", "The ground state's moments on plutonium are the spins alone, without the orbital moments that spin–orbit coupling brings. The real moments on plutonium, and their order, may be quite different, or they may vanish.", "The magnetic order is undecided, since the lowest states are too close to rank with confidence.", "The gap depends on the order: in r²SCAN and on the same k-points, another state, with a net moment of 2.0 μB per formula unit, has a gap that is 0.07 eV narrower.", "Spin–orbit coupling takes the ground state's largest spin moment from 2.04 to 0.03 μB."], "on_the_method": {"known_error": "We have no test on magnets or on bands as narrow as its electrons' and holes', whose masses depend strongly on the functional, and whose real carriers often hop as small polarons."}}, "run_times": {"this_property": ["r²SCAN single point with band energies, 5 runs (20 atoms, 108 k-points, spin-polarised): from 37 s (bands at 1 k-point) to 4.4 min (bands at 303 k-points) on 16 vCPUs, summing to 12 min.", "BoltzTraP2, band interpolation and Boltzmann transport (20 atoms, 6 bands, 362 irreducible k-points): 4 s on 4 vCPUs (Intel Xeon).", "Together these used 3.2 vCPU-hours."]}}